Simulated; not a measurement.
{"formula": "La2Nd2O4Se3", "space_group": "Amm2", "property": "effective masses", "method": {"name": "r²SCAN without spin–orbit coupling or phonons, as the bare bands' conductivity masses, averaged over each edge's carriers at 300 K", "program": "Our DFT code and BoltzTraP2 26.3.1", "known_error": "We have no test with 4f electrons in the core, and in our tests against HSE06 with spin–orbit coupling, r²SCAN's mean masses were 8% off for the electrons of 12 semiconductors and 13% off for the holes of nine, which were mostly too light."}, "notes": ["A carrier's mass is the harmonic mean over directions.", "The distance to the next band is the least at one k-point, among the states within 0.1 eV of the edge.", "Real 4f levels, which are left out, can lie within the gap, and then take the place of a band edge.", "Coordinates of k are in the reciprocal axes of the conventional cell.", "The remaining notes are on the crystal's structure and ground state.", "Nd is calculated as trivalent, with its 4f electrons held in the core, so their moment and levels are left out. Its PAW file is pslibrary's, regenerated with an added f projector that was set by agreement with VASP.", "The gap in r²SCAN is typically 20 to 30% too narrow, by our tests."], "caution": "Some of these results are doubtful; see the notes after them.", "structure": {"cell": {"a": 8.513, "b": 4.058, "c": 13.118}, "sites": [["La", "2a", 0, 0, 0], ["La", "2b", 0.5, 0, 0.0189], ["Nd", "4c", 0.2359, 0, 0.6844], ["O", "2a", 0, 0, 0.5879], ["O", "2b", 0.5, 0, 0.6178], ["O", "4c", 0.2439, 0, 0.0902], ["Se", "2a", 0, 0, 0.3078], ["Se", "4c", 0.3539, 0, 0.3537]], "relaxed_in": "r²SCAN", "starting_structure": "a calculated one from the Open Quantum Materials Database"}, "values": {"electron_mass_mₑ": 0.26, "electron_masses_by_direction_mₑ": {"along a": 0.097, "along b": 1.6, "along c": 2.8}, "electron_density_of_states_mass_mₑ": 0.67, "effective_density_of_conduction_states_at_300_K_per_cm3": 1.4e+19, "conduction_bottom_at": "zone-boundary point k = (0.5, 0, 0)", "distance_to_the_next_conduction_band_eV": 1.31, "hole_mass_mₑ": 0.46, "hole_masses_by_direction_mₑ": {"along a": 0.17, "along b": 2.0, "along c": 11}, "hole_density_of_states_mass_mₑ": 3.5, "effective_density_of_valence_states_at_300_K_per_cm3": 1.6e+20, "valence_top_at": "zone-boundary point k = (0.5, 0, 0)", "distance_to_the_next_valence_band_eV": 0.01}, "ground_state": {"method": "r²SCAN", "program": "our DFT code", "energy_above_hull_meV_per_atom": 1, "magnetic_order_without_4f_moments": "none"}, "notes_on_the_results": {"notes": ["HSE06 puts the valence top near k = (0.5, 0.39, 0.93), so the holes' masses may differ from these."]}, "run_times": {"this_property": ["Our DFT code, r²SCAN single point with band energies, 2 runs (11 atoms, 48 k-points): 10 s (bands at 1 k-point) and 27 s (bands at 56 k-points) on 4 vCPUs (Intel Xeon).", "Our DFT code, r²SCAN single point with band energies, 5 runs (11 atoms, 48 k-points): from 11 s (bands at 179 k-points) to 25 s (bands at 320 k-points) on 16 vCPUs, summing to 87 s.", "BoltzTraP2, band interpolation and Boltzmann transport (11 atoms, 3 bands, 701 irreducible k-points): 28 s on 4 vCPUs (AMD EPYC).", "Together these used 28 vCPU-minutes."]}}